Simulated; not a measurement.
{"material": "Cmc2₁ Si₂N₂O(010) on Im-3m Ta(100)", "what": "A dielectric film's permittivity, and the inverse capacitance of its ideal interface, calculated in r²SCAN+rVV10", "check_against_measurements": "The interface capacitance from this method failed its check against measurements, so it is only an ideal, abrupt interface's and shouldn't be taken for a real device's. On six measured capacitors it did worse than guessing, being about 60 m²/F too low for two of amorphous Al₂O₃, for which sapphire stood in, and from 7 too low to 9 too high for the others. The permittivities were far better than guessing, but also missed the bars that were set beforehand: the static one through a few crystals with soft modes, and the electronic one narrowly.", "cell": {"method": "Both lattices are from r²SCAN+rVV10 in VASP, and the electrode is strained to fit the film. This is the pair's smallest fit, whose faces needn't be those that would grow. The learned potential PET-MAD, with D3's dispersion, relaxed 32 placings and chose the endings and how the two lie. r²SCAN+rVV10 in our DFT code then relaxed the stack to 0.01 eV/Å, within any symmetry that it nearly had, and with the electrode's last 3 Å held where that potential left it. The DFT runs have no spin. It wasn't searched for unstable modes, and nothing tests whether the two would react.", "film": {"bulk_lattice_lengths_A": [8.874, 5.489, 4.849], "atoms": 80, "thickness_between_outer_atoms_A": 20.9, "plane_at_the_interface_before_relaxing": "1 O and 2 Si and 2 N"}, "electrode": {"bulk_lattice_lengths_A": [3.294, 3.294, 3.294], "atoms": 24, "thickness_between_outer_atoms_A": 8.2, "plane_at_the_interface_before_relaxing": "4 Ta", "strain_in_the_plane": "+4.1% and −4.8%"}, "shortest_distance_across": "2.07 Å, from the electrode's Ta to the film's N"}, "definitions": "The permittivity is along the film's normal. For a film of thickness t, 1/C per area is t/(ε ε₀) plus this one interface's inverse capacitance, and a capacitor's other interface adds its own. t counts from where the film would begin if all its atoms had the density of its middle, and each Å by which that plane is moved into the film adds 11.29/ε m²/F. A negative value only means that the film acts thinner than t. The added oxide thickness is the same quantity in Å of SiO₂. The electrode's imperfect screening is included. A small part of that, the Fermi level's rise within its bands, was worked out from its levels outside the program. Here t counts from 1.18 Å above the electrode's highest atom. Our DFT code's own output counts t from the input's dielectric_boundary, midway between the two sides, and lacks that small part, so it prints another value.", "with_relaxed_ions": {"method": "r²SCAN+rVV10, on 6×3 k-points with 0.15 eV of Gaussian smearing. A charged sheet over the film draws in 3×10¹² electrons per cm², and the values come from a straight line through the potential's change in the film. The ions relax in its field, at 0 K, with the film free along its normal and in shear but clamped in its plane. Constant forces cancel those that the first relaxation left.", "program": "Our DFT code (PAW, 500 eV)", "known_error": "The permittivity was a median of 4% from measurements at room temperature, on 39 crystals, but four of the five measured above 30 came out 18 to 110% too high. The inverse capacitance failed its check, and in trials on about 40 stacks a thicker film, a tighter relaxation or an electrode's finer k-mesh moved it by up to 0.8 m²/F, but for one that then fell into another structure.", "errors_from_the_lines_bend_and_any_leak_alone": {"permittivity": 0.02, "inverse_capacitance_m2_per_F": 0.06}, "static_permittivity": 6.13, "inverse_interface_capacitance_m2_per_F": -1.0, "added_oxide_thickness_A": -0.4}, "with_frozen_ions": {"method": "r²SCAN+rVV10, on 6×3 k-points with 0.15 eV of Gaussian smearing. A charged sheet over the film draws in 3×10¹² electrons per cm², and the values come from a straight line through the potential's change in the film. The ions are frozen.", "program": "Our DFT code (PAW, 500 eV)", "known_error": "The permittivity was 5% too high on average, against 36 measured crystals. This inverse capacitance wasn't compared with measurements. A k-mesh twice as fine moved it by up to 0.3 m²/F on ten electrodes. VASP repeated it within 0.5 on five of the six stacks that had a value in both codes.", "errors_from_the_lines_bend_and_any_leak_alone": {"permittivity": 0.007, "inverse_capacitance_m2_per_F": 0.08}, "electronic_permittivity": 3.27, "inverse_interface_capacitance_m2_per_F": -1.3, "added_oxide_thickness_A": -0.4}, "bulk_crystal": {"method": "The dielectric response of the film's bulk crystal in r²SCAN+rVV10, along the film's normal, at 0 K and in a fixed cell", "program": "our DFT code", "known_error": "Against measurements, the electronic value was 5% too high on average (41 crystals). The static one was a median of 5% off (43), but up to 60% too high where a mode is soft, and over three times too high in rutile.", "pressure_at_this_lattice_GPa": -0.4, "static_permittivity": 6.12, "electronic_permittivity": 3.27}, "structure": {"about": "As relaxed above. The first 80 atoms are the film's.", "cell_in_the_plane_A": [[4.849, 0.0], [0.0, 8.874]], "symbols": "N N Si Si O O Si Si N N N N Si Si O O Si Si N N N N Si Si O O Si Si N N N N Si Si O O Si Si N N N N Si Si O O Si Si N N N N Si Si O O Si Si N N N N Si Si O O Si Si N N N N Si Si O O Si Si N N Ta Ta Ta Ta Ta Ta Ta Ta Ta Ta Ta Ta Ta Ta Ta Ta Ta Ta Ta Ta Ta Ta Ta Ta", "positions_A": "3.24 1.94 36.66; 3.24 7.02 36.67; 4.74 1.51 36.29; 4.73 7.46 36.30; 0.48 8.92 36.66; 2.60 4.48 35.75; 2.53 2.88 35.47; 2.53 6.09 35.48; 0.86 2.42 35.25; 0.86 6.55 35.26; 3.26 6.39 33.90; 3.26 2.59 33.89; 4.93 6.06 33.77; 4.94 2.92 33.76; 0.40 4.49 33.52; 2.76 8.93 33.04; 2.51 7.35 32.69; 2.52 1.62 32.67; 0.84 6.99 32.53; 0.84 1.99 32.51; 3.26 1.96 31.15; 3.26 7.01 31.16; 4.94 1.61 31.00; 4.94 7.36 31.02; 0.36 0.05 30.67; 2.78 4.48 30.29; 2.52 2.92 29.93; 2.51 6.05 29.94; 0.84 2.56 29.77; 0.83 6.40 29.79; 3.26 6.41 28.43; 3.26 2.57 28.41; 4.93 6.05 28.28; 4.94 2.92 28.26; 0.35 4.49 27.91; 2.78 0.05 27.54; 2.51 7.36 27.20; 2.52 1.62 27.18; 0.83 7.01 27.06; 0.84 1.98 27.03; 3.27 1.97 25.66; 3.25 7.00 25.69; 4.94 1.61 25.51; 4.93 7.36 25.54; 0.35 0.04 25.17; 2.78 4.48 24.79; 2.52 2.92 24.43; 2.50 6.05 24.46; 0.85 2.55 24.28; 0.83 6.40 24.32; 3.25 6.43 22.95; 3.28 2.56 22.92; 4.92 6.06 22.81; 4.95 2.92 22.77; 0.34 4.50 22.44; 2.77 0.06 22.01; 2.50 7.36 21.72; 2.53 1.63 21.68; 0.82 7.01 21.58; 0.86 2.01 21.52; 3.29 2.02 20.18; 3.25 6.95 20.21; 0.11 1.62 20.01; 4.91 7.36 20.07; 0.30 8.92 19.73; 2.71 4.47 19.14; 2.54 2.87 18.89; 2.48 6.07 18.95; 0.89 2.44 18.72; 0.82 6.48 18.82; 3.24 6.56 17.46; 3.33 2.39 17.42; 4.89 6.09 17.34; 0.12 2.91 17.24; 0.14 4.51 17.19; 2.17 0.07 16.26; 2.45 7.26 16.10; 2.57 1.71 16.00; 0.82 6.69 15.94; 0.98 2.47 15.79; 4.55 4.21 6.00; 2.13 4.21 7.46; 4.56 4.22 9.12; 2.13 4.22 10.86; 4.52 4.23 12.57; 1.98 3.94 14.20; 4.55 8.65 6.00; 2.13 8.65 7.46; 4.56 8.64 9.11; 2.15 8.62 10.81; 4.61 8.65 12.43; 2.28 8.69 13.95; 2.13 6.43 6.00; 4.55 6.43 7.46; 2.13 6.42 9.12; 4.56 6.41 10.87; 2.14 6.37 12.52; 4.55 6.57 14.19; 2.13 1.99 6.00; 4.55 1.99 7.46; 2.13 2.01 9.11; 4.56 2.01 10.81; 2.13 1.99 12.37; 4.51 2.00 14.12"}, "run_times": ["structure search with the learned potential PET-MAD and D3 (104 atoms): 288 s on 16 vCPUs (AMD EPYC).", "r²SCAN+rVV10 relaxation of the stack in our DFT code (104 atoms): 392 s on 16 vCPUs (Intel Xeon).", "r²SCAN+rVV10 gating of the stack with frozen ions in our DFT code (104 atoms): 402 s on 16 vCPUs (AMD EPYC).", "r²SCAN+rVV10 gating of the stack with relaxed ions in our DFT code (104 atoms): 1,008 s on 32 vCPUs (AMD EPYC).", "r²SCAN+rVV10 dielectric response of the bulk crystal in our DFT code (10 atoms): 39 s on 16 vCPUs (AMD EPYC)."]}